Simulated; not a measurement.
{"formula": "TaN", "space_group": "Fm-3m", "property": "dilute substitutional solute", "of": {"solute": "Co"}, "method": {"name": "r²SCAN supercell, relaxed in a fixed cell and corrected for its strain", "program": "dft", "known_error": "In pure non-magnetic metals, plain r²SCAN missed 22 measured heats of solution by 0.13 eV on average and up to 0.5, 32 changes of volume by 0.6 Å³ and up to 3.8, with transition metals' the worst, and 18 bindings with a vacancy by 0.07 eV and up to 0.2, and all three heats at saturation were 0.3 to 0.7 eV too high; no compound was checked."}, "notes": ["One atom of Co took the place of one of Ta or N in a supercell of 54 atoms that repeats every 9.3 Å, and the atoms were relaxed in the fixed cell. Each of two unlike sites was calculated.", "No site between the atoms was calculated. Each relaxation kept its starting symmetry, so a lower form with less would have been missed. Zero-point motion and the entropy of vibrations are left out.", "The values leave out spin–orbit coupling."], "caution": "Some of these results are doubtful; see the notes after them.", "structure": {"cell": {"a": 4.396}, "sites": [["Ta", "4a", 0, 0, 0], ["N", "4b", 0.5, 0.5, 0.5]], "relaxed_in": "r²SCAN", "starting_structure": "a calculated one from the Materials Project"}, "values": {"replaces": "Ta", "heat_of_solution_from_its_element_eV": 0.19, "chemical_potential_of_the_replaced_atom_for_that_heat_from_its_element_eV": -0.6, "heat_of_solution_at_saturation_eV": 0.19, "change_of_volume_Å3_per_solute_atom": -3.1, "solute_moment_μB": 1.9}, "ground_state": {"method": "r²SCAN", "program": "dft", "energy_above_hull_meV_per_atom": 397, "magnetic_order": "none"}, "notes_on_the_results": {"notes": ["Its heat of solution on Ta is 0.19 eV, counted from ferromagnetic fcc Co (space group Fm-3m, lower in r²SCAN than its usual form). That is for the growth of the host that favours the solute most, with a chemical potential, counted from the element at 0 K, of −0.60 eV for Ta, in equilibrium with solid Ta₅N₆ from the Materials Project. It would be 1.48 eV on N, in the growth that favours each. None of the compounds of Co that were calculated would form first in that growth, so the heat at saturation is the same. The higher that is, the less dissolves. The host lies 289 meV per atom above its competing phases, which set the chemical potentials. Its own atoms' are on average that much higher, and one element's may be several times that, which would shift the heats. r²SCAN puts the magnetic metal Co too low in energy beside many of its compounds, so a heat that is counted from it may be some tenths of an eV too high, above all where the solute loses its moment.", "Relaxing moves the nearest atoms: 6 N by 0.03 Å inwards on average. By the cell's stress and the host's bulk modulus, each atom of Co would shrink the crystal by 3.1 Å³, or 29% of a mean atom's volume. For the fixed cell's strain, 0.01 eV has been taken off its energy there. The Co has a moment of 1.95 μB. A real solute's may fluctuate or be screened, which this calculation can't show, and its size and heat depend on it. The cell has a net moment of 2.34 μB, along the solute's.", "The remaining notes are on the crystal's structure and ground state.", "The crystal lies 397 meV per atom above another structure of this formula, a measured one (COD 2106407) in space group P-62m."]}, "run_times": {"this_property": ["Choice of a supercell: 3 s on 16 vCPUs (Intel Xeon).", "r²SCAN single point, 3 runs (2 atoms, 21×21×21 k-mesh): 3 to 5 s each on 4 vCPUs, summing to 12 s.", "r²SCAN single point, 6 runs (54 atoms): from 16 s (3×3×3 k-mesh, spin-polarised) to 48 s (7×7×7 k-mesh, spin-polarised) on 16 vCPUs (AMD EPYC), summing to 2.6 min.", "r²SCAN relaxation in a fixed cell, 7 runs (54 atoms, 3×3×3 k-mesh): from 13 s (7 steps) to 41 s (spin-polarised, 10 steps) on 16 vCPUs (AMD EPYC), summing to 2.5 min.", "Together these used 82 vCPU-minutes.", "Its runs, timed or not, include those on the perfect crystal, but not any shared ones behind its elements' energies and its competing phases."]}}